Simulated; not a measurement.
{"material": "Cu₃Au(111) on Ta₂O₅(100) (B-type pentoxide structure)", "family": "metal films on oxides and halides", "design": {"metal": "Cu3Au(111)", "substrate": "Ta2O5(100)"}, "interface": "Cu₃Au(111) on Ta₂O₅(100) (B-type pentoxide structure)", "metal_structure": "L1₂", "model": "A clean film on a clean face, at 0 K. It is strained to a common cell with at least six of its atoms to a layer, and never to a smaller one or a multiple of that, even where the two lattices match, so it usually meets the face at many different sites. The work of adhesion is the work to part them, or twice the metal's surface energy if that is less. The contact angle follows from it by the Young–Dupré equation.", "method": "r²SCAN+rVV10 with PAW at 450 eV, in the DFT code. The learned potential PET-MAD searched for the face's reconstruction and the film's placing, and DFT relaxed the lowest that it found, with the ceramic's lower half held and the film's outer layers rigid. There is no dipole correction. Each material's crystal and surface energy, and an insulator's band edges, were calculated once beforehand, and aren't among this design's timed runs.", "check_against_measurements": {"summary": "The work of adhesion was compared with published wetting, mostly read at second hand (Harding 1970, Ogino 1973, Li 1992, Gladkikh 2015, and others). Nearly all is of liquid drops, whose works were divided by 0.78, the median ratio of the liquids' measured tensions to the calculated surface energies. On 46 pairs, changes were 0.73 J/m² off, against 0.84 for predicting none, but changes of substrate alone were no better than predicting none, and Fe, Co and Ni on silica came out about 1 J/m² too low. So the least change is supported only for a change of metal. A single contact angle, fitted to all pairs, does better, at 0.60. Pairs that reacted in the laboratory were left out, though some are allowed here, such as Ti on MgO. The angle was not scored, and the height and the barrier are unchecked. Three pairs that were found later, on Y₂O₃ and BaTiO₃, were missed by 0.4 to 0.6 J/m², and leave those figures nearly as they are. Only 16 of the listed crystals were compared, so the rest are unchecked, as are films of Sb, Bi and compounds.", "properties": {"work of adhesion": {"bar": "missed, with an error in a change of 0.73 J/m² where at most 0.45 was allowed, and 73% of signs right where 80% were needed", "least_change_taken_as_resolved": "0.8 J/m²"}}, "failed": {"a work of adhesion's change between two substrates": "an error in a change of 0.68 J/m², against a bar of 0.45 and 0.60 for predicting no change"}}, "known_limit": "The work to part is the strained film's, while the metal's surface energy is the unstrained one. The contact angle, the cap on the work of adhesion and any interface energy therefore mix the two, and may be biased where the strain changes the film's area by over 5%, as it does in this cell. The size of that bias wasn't calculated.", "warnings": ["To fit the cell, the film is strained by over 7% in one direction, far more than a thick film would hold. The work to part is that strained film's, while the metal's surface energy, which sets the contact angle and caps the work of adhesion, is the unstrained one.", "A barrier below about 1 eV may be no barrier at all, since r²SCAN's Fermi level stops near its own conduction edge, which lies up to 0.8 eV below HSE06's.", "There is no Hubbard U, and no spin unless the metal is a magnet, so electrons that pass to the oxide's cations are poorly described.", "The film is perfectly ordered, and none of its elements is let gather at a face. Its contact angle is only formal."], "work_of_adhesion_J_per_m2": 0.67, "work_to_part_J_per_m2": 0.67, "work_to_part_before_sides_relax_J_per_m2": 0.93, "work_to_part_by_PET_MAD_J_per_m2": 0.34, "given_back_as_sides_relax_J_per_m2": {"film": 0.11, "ceramic": 0.15}, "contact_angle_degrees": 126, "metal_surface_energy_J_per_m2": 1.63, "ceramic_surface_energy_mean_of_both_faces_J_per_m2": 1.26, "first_layer_above_highest_ceramic_atom_angstrom": 2.21, "first_layer_to_nearest_ceramic_atom": {"Au–O": {"least_angstrom": 2.59, "mean_angstrom": 2.89, "film_atoms": 6, "film_atoms_near_the_least": 2, "near_means_within_angstrom": 0.35}, "Au–Ta": {"least_angstrom": 3.04, "mean_angstrom": 3.43, "film_atoms": 6, "film_atoms_near_the_least": 4, "near_means_within_angstrom": 0.35}, "Cu–O": {"least_angstrom": 1.99, "mean_angstrom": 2.72, "film_atoms": 18, "film_atoms_near_the_least": 7, "near_means_within_angstrom": 0.35}, "Cu–Ta": {"least_angstrom": 3.09, "mean_angstrom": 3.38, "film_atoms": 18, "film_atoms_near_the_least": 14, "near_means_within_angstrom": 0.35}}, "in_the_top_angstrom_of_a_cell_of_the_bare_face": "4 O and 2 Ta", "area_angstrom2": 133.6, "film_principal_strains": [0.0093, -0.0779], "angle_as_laid_between_film_shortest_in_plane_bond_and_face_shortest_repeat_degrees": 0.0, "k_mesh": [5, 1, 1], "electron_barrier_with_HSE06_edges_eV": 0.58, "ceramic_HSE06_gap_on_its_mesh_eV": 4.79, "barrier_range_over_the_middle_atoms_eV": 0.25, "barrier_definition": "The bulk's HSE06 conduction edge, lined up on the electrostatic potential at the slab's middle atoms, less the slab's r²SCAN+rVV10 Fermi level. The range is the span of those atoms' line-ups. That span is between single sites of a thin, relaxed slab, and isn't the mean's error. In 173 test designs the innermost atoms alone moved the mean by at most about 0.25 eV.", "bulk_HSE06_and_r2SCAN_edges_seconds_on_16_CPUs": 100, "crystals": ["Ta₂O₅ is indexed in C2/c, with a = 12.782 Å, b = 4.846 Å, c = 5.512 Å, β = 104.2°, as DFT relaxed it. It started from the Crystallography Open Database's entry 1528678, of Nb2O5, which PET-MAD relaxed first.", "Cu₃Au is indexed in Pm-3m, with a = 3.716 Å, as DFT relaxed it. It started from the Crystallography Open Database's entry 9013496, which PET-MAD relaxed first."], "structure_relaxed_by_PET_MAD": {"cell_angstrom": [[4.846, 0.0, 0.0], [0.0, 27.561, 0.0], [0.0, 0.0, 31.392]], "elements": ["O", "O", "O", "O", "O", "O", "O", "O", "O", "O", "Ta", "Ta", "Ta", "Ta", "Ta", "Ta", "Ta", "Ta", "Ta", "Ta", "O", "O", "O", "O", "O", "O", "O", "O", "O", "O", "O", "O", "O", "O", "O", "O", "O", "O", "O", "O", "O", "O", "O", "O", "O", "O", "O", "O", "O", "O", "Ta", "Ta", "Ta", "Ta", "Ta", "Ta", "Ta", "Ta", "Ta", "Ta", "O", "O", "O", "O", "O", "O", "O", "O", "O", "O", "O", "O", "O", "O", "O", "O", "O", "O", "O", "O", "Ta", "Ta", "Ta", "Ta", "Ta", "Ta", "Ta", "Ta", "Ta", "Ta", "O", "O", "O", "O", "O", "O", "O", "O", "O", "O", "O", "O", "O", "O", "O", "O", "O", "O", "O", "O", "O", "O", "O", "O", "O", "O", "O", "O", "O", "O", "Ta", "Ta", "Ta", "Ta", "Ta", "Ta", "Ta", "Ta", "Ta", "Ta", "O", "O", "O", "O", "O", "O", "O", "O", "O", "O", "Cu", "Cu", "Cu", "Cu", "Cu", "Cu", "Cu", "Cu", "Cu", "Cu", "Cu", "Cu", "Cu", "Cu", "Cu", "Cu", "Cu", "Cu", "Au", "Au", "Au", "Au", "Au", "Au", "Cu", "Cu", "Cu", "Cu", "Cu", "Cu", "Cu", "Cu", "Cu", "Cu", "Cu", "Cu", "Cu", "Cu", "Cu", "Cu", "Cu", "Cu", "Au", "Au", "Au", "Au", "Au", "Au", "Cu", "Cu", "Cu", "Cu", "Cu", "Cu", "Cu", "Cu", "Cu", "Cu", "Cu", "Cu", "Cu", "Cu", "Cu", "Cu", "Cu", "Cu", "Au", "Au", "Au", "Au", "Au", "Au", "Cu", "Cu", "Cu", "Cu", "Cu", "Cu", "Cu", "Cu", "Cu", "Cu", "Cu", "Cu", "Cu", "Cu", "Cu", "Cu", "Cu", "Cu", "Au", "Au", "Au", "Au", "Au", "Au"], "positions_angstrom": [[0.146, 0.429, 5.5], [0.146, 5.942, 5.5], [0.146, 11.454, 5.5], [0.146, 16.966, 5.5], [0.146, 22.478, 5.5], [4.702, 3.185, 5.5], [4.702, 8.697, 5.5], [4.702, 14.21, 5.5], [4.702, 19.722, 5.5], [4.702, 25.234, 5.5], [1.08, 4.433, 6.303], [1.08, 9.945, 6.303], [1.08, 15.458, 6.303], [1.08, 20.97, 6.303], [1.08, 26.482, 6.303], [3.768, 1.677, 6.302], [3.768, 7.189, 6.302], [3.768, 12.701, 6.302], [3.768, 18.213, 6.302], [3.768, 23.726, 6.302], [2.29, 2.927, 6.341], [2.29, 8.439, 6.341], [2.29, 13.951, 6.341], [2.29, 19.464, 6.341], [2.29, 24.976, 6.341], [2.558, 5.682, 6.339], [2.558, 11.194, 6.339], [2.558, 16.707, 6.339], [2.558, 22.219, 6.339], [2.558, 0.17, 6.339], [0.487, 4.53, 8.094], [0.487, 10.042, 8.094], [0.487, 15.554, 8.094], [0.487, 21.066, 8.094], [0.487, 26.578, 8.094], [4.358, 1.773, 8.094], [4.358, 7.285, 8.094], [4.358, 12.797, 8.094], [4.358, 18.31, 8.094], [4.358, 23.822, 8.094], [2.701, 3.645, 9.439], [2.701, 9.157, 9.439], [2.701, 14.669, 9.439], [2.701, 20.181, 9.439], [2.701, 25.694, 9.439], [2.145, 0.889, 9.439], [2.145, 6.401, 9.439], [2.145, 11.913, 9.439], [2.145, 17.425, 9.439], [2.145, 22.938, 9.439], [3.649, 2.117, 9.828], [3.649, 7.629, 9.828], [3.649, 13.141, 9.828], [3.649, 18.653, 9.828], [3.649, 24.166, 9.828], [1.196, 4.873, 9.827], [1.196, 10.385, 9.827], [1.196, 15.897, 9.827], [1.196, 21.409, 9.827], [1.196, 26.922, 9.827], [4.496, 0.32, 10.637], [4.496, 5.832, 10.637], [4.496, 11.344, 10.637], [4.496, 16.856, 10.637], [4.496, 22.369, 10.637], [0.35, 3.076, 10.637], [0.35, 8.588, 10.637], [0.35, 14.1, 10.637], [0.35, 19.612, 10.637], [0.35, 25.125, 10.637], [2.769, 2.0, 11.772], [2.772, 7.514, 11.773], [2.771, 13.024, 11.776], [2.771, 18.54, 11.774], [2.768, 24.048, 11.779], [2.073, 4.756, 11.773], [2.078, 10.267, 11.777], [2.078, 15.783, 11.773], [2.076, 21.298, 11.775], [2.07, 26.807, 11.775], [3.627, 0.19, 12.538], [3.633, 5.695, 12.525], [3.638, 11.206, 12.527], [3.635, 16.727, 12.53], [3.628, 22.241, 12.545], [1.21, 2.941, 12.532], [1.218, 8.452, 12.544], [1.215, 13.97, 12.534], [1.214, 19.488, 12.534], [1.206, 24.995, 12.529], [4.56, 4.175, 12.969], [4.571, 9.688, 12.968], [4.569, 15.21, 12.967], [4.563, 20.718, 12.966], [4.553, 26.226, 12.969], [0.28, 1.419, 12.964], [0.285, 6.931, 12.961], [0.283, 12.452, 12.969], [0.283, 17.967, 12.968], [0.28, 23.471, 12.969], [1.915, 3.299, 14.306], [1.909, 8.79, 14.336], [1.936, 14.343, 14.309], [1.932, 19.882, 14.307], [1.902, 25.363, 14.305], [2.912, 0.578, 14.308], [2.922, 6.089, 14.29], [2.936, 11.549, 14.307], [2.913, 17.101, 14.302], [2.934, 22.591, 14.332], [0.191, 5.0, 15.995], [0.277, 10.519, 16.009], [0.085, 15.892, 16.018], [0.145, 21.492, 16.041], [0.158, 27.05, 16.006], [4.68, 2.214, 16.031], [4.657, 7.759, 16.049], [4.699, 13.212, 15.987], [4.803, 18.656, 15.977], [4.577, 24.318, 16.006], [1.31, 3.43, 16.064], [1.319, 8.922, 16.1], [1.335, 14.403, 16.07], [1.328, 19.972, 16.065], [1.289, 25.502, 16.057], [3.506, 0.681, 16.072], [3.534, 6.176, 16.046], [3.562, 11.665, 16.053], [3.554, 17.178, 16.05], [3.524, 22.742, 16.097], [2.276, 1.936, 16.967], [2.229, 7.344, 16.965], [2.28, 12.886, 16.852], [2.418, 18.537, 16.922], [2.102, 23.884, 16.886], [2.62, 4.645, 16.817], [2.736, 10.076, 16.902], [2.466, 15.776, 16.953], [2.577, 21.201, 16.982], [2.592, 26.679, 16.849], [7.427, 21.031, 18.99], [4.436, 44.072, 19.535], [7.209, 30.133, 19.107], [4.832, 25.641, 19.33], [6.952, 39.427, 19.399], [4.383, 34.944, 19.548], [6.177, 23.451, 18.768], [3.254, 46.148, 18.842], [5.93, 32.339, 19.298], [3.555, 27.825, 19.422], [5.78, 41.604, 19.381], [3.247, 37.221, 18.851], [5.088, 21.24, 19.56], [6.856, 43.893, 18.973], [4.782, 30.199, 19.409], [7.278, 25.637, 19.42], [4.562, 39.435, 19.342], [6.851, 34.762, 18.976], [3.766, 23.361, 19.346], [5.671, 46.338, 19.358], [3.515, 32.525, 19.345], [5.96, 27.889, 19.291], [3.377, 41.708, 19.369], [5.659, 37.122, 19.306], [4.522, 22.425, 21.692], [7.291, 45.275, 21.161], [4.692, 31.621, 21.558], [7.113, 26.999, 21.562], [4.694, 40.774, 21.556], [7.341, 36.091, 21.102], [3.487, 24.725, 21.587], [5.906, 20.072, 21.656], [3.545, 33.844, 21.642], [5.904, 29.296, 21.537], [3.536, 43.032, 21.643], [5.916, 38.505, 21.567], [6.936, 22.303, 21.141], [4.822, 45.412, 21.663], [7.099, 31.568, 21.466], [4.711, 26.992, 21.55], [7.125, 40.764, 21.57], [4.882, 36.227, 21.676], [5.92, 24.628, 21.482], [3.464, 20.071, 21.303], [5.98, 33.917, 21.418], [3.474, 29.317, 21.539], [5.966, 43.104, 21.489], [3.483, 38.414, 21.481], [7.127, 23.876, 23.747], [4.704, 46.844, 23.747], [7.127, 33.063, 23.747], [4.704, 28.469, 23.747], [7.127, 42.25, 23.747], [4.704, 37.656, 23.747], [3.492, 21.579, 23.747], [5.915, 44.547, 23.747], [3.492, 30.766, 23.747], [5.915, 26.173, 23.747], [3.492, 39.953, 23.747], [5.915, 35.36, 23.747], [4.704, 23.876, 23.747], [7.127, 46.844, 23.747], [4.704, 33.063, 23.747], [7.127, 28.469, 23.747], [4.704, 42.25, 23.747], [7.127, 37.656, 23.747], [5.915, 21.579, 23.747], [3.492, 44.547, 23.747], [5.915, 30.766, 23.747], [3.492, 26.173, 23.747], [5.915, 39.953, 23.747], [3.492, 35.36, 23.747], [7.127, 20.814, 25.892], [4.704, 43.781, 25.892], [7.127, 30.0, 25.892], [4.704, 25.407, 25.892], [7.127, 39.188, 25.892], [4.704, 34.594, 25.892], [5.915, 23.11, 25.892], [3.492, 46.078, 25.892], [5.915, 32.297, 25.892], [3.492, 27.704, 25.892], [5.915, 41.484, 25.892], [3.492, 36.891, 25.892], [4.704, 20.814, 25.892], [7.127, 43.781, 25.892], [4.704, 30.0, 25.892], [7.127, 25.407, 25.892], [4.704, 39.188, 25.892], [7.127, 34.594, 25.892], [3.492, 23.11, 25.892], [5.915, 46.078, 25.892], [3.492, 32.297, 25.892], [5.915, 27.704, 25.892], [3.492, 41.484, 25.892], [5.915, 36.891, 25.892]]}, "structure_relaxed_by_DFT": {"cell_angstrom": [[4.846, 0.0, 0.0], [0.0, 27.561, 0.0], [0.0, 0.0, 31.392]], "elements": ["O", "O", "O", "O", "O", "O", "O", "O", "O", "O", "Ta", "Ta", "Ta", "Ta", "Ta", "Ta", "Ta", "Ta", "Ta", "Ta", "O", "O", "O", "O", "O", "O", "O", "O", "O", "O", "O", "O", "O", "O", "O", "O", "O", "O", "O", "O", "O", "O", "O", "O", "O", "O", "O", "O", "O", "O", "Ta", "Ta", "Ta", "Ta", "Ta", "Ta", "Ta", "Ta", "Ta", "Ta", "O", "O", "O", "O", "O", "O", "O", "O", "O", "O", "O", "O", "O", "O", "O", "O", "O", "O", "O", "O", "Ta", "Ta", "Ta", "Ta", "Ta", "Ta", "Ta", "Ta", "Ta", "Ta", "O", "O", "O", "O", "O", "O", "O", "O", "O", "O", "O", "O", "O", "O", "O", "O", "O", "O", "O", "O", "O", "O", "O", "O", "O", "O", "O", "O", "O", "O", "Ta", "Ta", "Ta", "Ta", "Ta", "Ta", "Ta", "Ta", "Ta", "Ta", "O", "O", "O", "O", "O", "O", "O", "O", "O", "O", "Cu", "Cu", "Cu", "Cu", "Cu", "Cu", "Cu", "Cu", "Cu", "Cu", "Cu", "Cu", "Cu", "Cu", "Cu", "Cu", "Cu", "Cu", "Au", "Au", "Au", "Au", "Au", "Au", "Cu", "Cu", "Cu", "Cu", "Cu", "Cu", "Cu", "Cu", "Cu", "Cu", "Cu", "Cu", "Cu", "Cu", "Cu", "Cu", "Cu", "Cu", "Au", "Au", "Au", "Au", "Au", "Au", "Cu", "Cu", "Cu", "Cu", "Cu", "Cu", "Cu", "Cu", "Cu", "Cu", "Cu", "Cu", "Cu", "Cu", "Cu", "Cu", "Cu", "Cu", "Au", "Au", "Au", "Au", "Au", "Au", "Cu", "Cu", "Cu", "Cu", "Cu", "Cu", "Cu", "Cu", "Cu", "Cu", "Cu", "Cu", "Cu", "Cu", "Cu", "Cu", "Cu", "Cu", "Au", "Au", "Au", "Au", "Au", "Au"], "positions_angstrom": [[0.146, 0.429, 5.5], [0.146, 5.942, 5.5], [0.146, 11.454, 5.5], [0.146, 16.966, 5.5], [0.146, 22.478, 5.5], [4.702, 3.185, 5.5], [4.702, 8.697, 5.5], [4.702, 14.21, 5.5], [4.702, 19.722, 5.5], [4.702, 25.234, 5.5], [1.08, 4.433, 6.303], [1.08, 9.945, 6.303], [1.08, 15.458, 6.303], [1.08, 20.97, 6.303], [1.08, 26.482, 6.303], [3.768, 1.677, 6.302], [3.768, 7.189, 6.302], [3.768, 12.701, 6.302], [3.768, 18.213, 6.302], [3.768, 23.726, 6.302], [2.29, 2.927, 6.341], [2.29, 8.439, 6.341], [2.29, 13.951, 6.341], [2.29, 19.464, 6.341], [2.29, 24.976, 6.341], [2.558, 5.682, 6.339], [2.558, 11.194, 6.339], [2.558, 16.707, 6.339], [2.558, 22.219, 6.339], [2.558, 0.17, 6.339], [0.487, 4.53, 8.094], [0.487, 10.042, 8.094], [0.487, 15.554, 8.094], [0.487, 21.066, 8.094], [0.487, 26.578, 8.094], [4.358, 1.773, 8.094], [4.358, 7.285, 8.094], [4.358, 12.797, 8.094], [4.358, 18.31, 8.094], [4.358, 23.822, 8.094], [2.701, 3.645, 9.439], [2.701, 9.157, 9.439], [2.701, 14.669, 9.439], [2.701, 20.181, 9.439], [2.701, 25.694, 9.439], [2.145, 0.889, 9.439], [2.145, 6.401, 9.439], [2.145, 11.913, 9.439], [2.145, 17.425, 9.439], [2.145, 22.938, 9.439], [3.649, 2.117, 9.828], [3.649, 7.629, 9.828], [3.649, 13.141, 9.828], [3.649, 18.653, 9.828], [3.649, 24.166, 9.828], [1.196, 4.873, 9.827], [1.196, 10.385, 9.827], [1.196, 15.897, 9.827], [1.196, 21.409, 9.827], [1.196, 26.922, 9.827], [4.496, 0.32, 10.637], [4.496, 5.832, 10.637], [4.496, 11.344, 10.637], [4.496, 16.856, 10.637], [4.496, 22.369, 10.637], [0.35, 3.076, 10.637], [0.35, 8.588, 10.637], [0.35, 14.1, 10.637], [0.35, 19.612, 10.637], [0.35, 25.125, 10.637], [2.771, 2.011, 11.749], [2.774, 7.526, 11.753], [2.772, 13.036, 11.748], [2.772, 18.547, 11.752], [2.773, 24.057, 11.755], [2.072, 4.765, 11.747], [2.075, 10.275, 11.756], [2.079, 15.792, 11.751], [2.075, 21.306, 11.756], [2.073, 26.818, 11.747], [3.618, 0.21, 12.556], [3.628, 5.722, 12.535], [3.63, 11.224, 12.533], [3.624, 16.753, 12.554], [3.61, 22.262, 12.588], [1.222, 2.964, 12.549], [1.241, 8.476, 12.592], [1.227, 13.992, 12.553], [1.224, 19.513, 12.553], [1.217, 25.009, 12.535], [4.563, 4.193, 12.948], [4.573, 9.704, 12.95], [4.576, 15.228, 12.951], [4.57, 20.733, 12.956], [4.564, 26.246, 12.948], [0.276, 1.437, 12.947], [0.281, 6.948, 12.952], [0.279, 12.47, 12.947], [0.281, 17.982, 12.951], [0.28, 23.485, 12.951], [1.921, 3.31, 14.288], [1.906, 8.794, 14.342], [1.953, 14.338, 14.296], [1.956, 19.88, 14.284], [1.941, 25.371, 14.265], [2.904, 0.577, 14.295], [2.9, 6.096, 14.264], [2.91, 11.568, 14.27], [2.908, 17.096, 14.295], [2.946, 22.591, 14.336], [0.217, 5.035, 15.921], [0.307, 10.573, 15.882], [0.135, 15.93, 15.942], [0.182, 21.528, 15.982], [0.198, 27.087, 15.88], [4.652, 2.246, 15.948], [4.632, 7.786, 15.985], [4.655, 13.263, 15.906], [4.778, 18.693, 15.884], [4.553, 24.376, 15.894], [1.292, 3.45, 16.064], [1.276, 8.963, 16.156], [1.323, 14.415, 16.069], [1.322, 19.985, 16.058], [1.288, 25.526, 16.019], [3.532, 0.692, 16.072], [3.539, 6.195, 16.027], [3.572, 11.688, 16.022], [3.578, 17.194, 16.06], [3.572, 22.78, 16.145], [2.242, 1.914, 16.873], [2.202, 7.325, 16.884], [2.224, 12.841, 16.796], [2.386, 18.516, 16.853], [2.051, 23.868, 16.773], [2.66, 4.622, 16.745], [2.794, 10.063, 16.8], [2.516, 15.74, 16.886], [2.62, 21.178, 16.901], [2.639, 26.648, 16.789], [7.363, 21.026, 18.888], [4.573, 44.029, 19.269], [7.144, 30.154, 19.072], [4.777, 25.646, 19.135], [7.027, 39.414, 19.21], [4.446, 34.918, 19.338], [6.124, 23.447, 18.641], [3.317, 46.129, 18.818], [5.909, 32.352, 19.15], [3.495, 27.847, 19.244], [5.877, 41.61, 19.254], [3.311, 37.193, 18.75], [5.009, 21.22, 19.342], [6.991, 43.898, 18.998], [4.728, 30.204, 19.203], [7.224, 25.645, 19.248], [4.644, 39.413, 19.184], [6.905, 34.765, 18.899], [3.719, 23.357, 19.166], [5.733, 46.35, 19.199], [3.498, 32.523, 19.174], [5.896, 27.896, 19.119], [3.478, 41.671, 19.174], [5.72, 37.101, 19.114], [4.541, 22.419, 21.498], [7.158, 45.342, 21.226], [4.689, 31.606, 21.379], [7.094, 27.005, 21.38], [4.689, 40.774, 21.395], [7.281, 36.121, 21.059], [3.454, 24.708, 21.399], [5.878, 20.084, 21.456], [3.521, 33.863, 21.424], [5.897, 29.286, 21.374], [3.485, 43.072, 21.388], [5.928, 38.488, 21.377], [6.954, 22.331, 21.046], [4.718, 45.395, 21.424], [7.105, 31.583, 21.328], [4.684, 26.983, 21.371], [7.123, 40.776, 21.382], [4.836, 36.221, 21.474], [5.886, 24.641, 21.301], [3.444, 20.086, 21.17], [5.952, 33.909, 21.284], [3.47, 29.314, 21.367], [5.914, 43.099, 21.365], [3.495, 38.43, 21.307], [7.117, 23.874, 23.563], [4.694, 46.842, 23.563], [7.117, 33.061, 23.563], [4.694, 28.468, 23.563], [7.117, 42.248, 23.563], [4.694, 37.655, 23.563], [3.482, 21.577, 23.563], [5.905, 44.545, 23.563], [3.482, 30.764, 23.563], [5.905, 26.171, 23.563], [3.482, 39.952, 23.563], [5.905, 35.358, 23.563], [4.694, 23.874, 23.563], [7.117, 46.842, 23.563], [4.694, 33.061, 23.563], [7.117, 28.468, 23.563], [4.694, 42.248, 23.563], [7.117, 37.655, 23.563], [5.905, 21.577, 23.563], [3.482, 44.545, 23.563], [5.905, 30.764, 23.563], [3.482, 26.171, 23.563], [5.905, 39.952, 23.563], [3.482, 35.358, 23.563], [7.117, 20.812, 25.708], [4.694, 43.779, 25.708], [7.117, 29.999, 25.708], [4.694, 25.405, 25.708], [7.117, 39.186, 25.708], [4.694, 34.592, 25.708], [5.905, 23.109, 25.708], [3.482, 46.076, 25.708], [5.905, 32.296, 25.708], [3.482, 27.702, 25.708], [5.905, 41.483, 25.708], [3.482, 36.889, 25.708], [4.694, 20.812, 25.708], [7.117, 43.779, 25.708], [4.694, 29.999, 25.708], [7.117, 25.405, 25.708], [4.694, 39.186, 25.708], [7.117, 34.592, 25.708], [3.482, 23.109, 25.708], [5.905, 46.076, 25.708], [3.482, 32.296, 25.708], [5.905, 27.702, 25.708], [3.482, 41.483, 25.708], [5.905, 36.889, 25.708]]}, "run_times": ["search of a film's placings with PET-MAD (236 atoms): 470 s on 16 vCPUs (AMD EPYC).", "r²SCAN+rVV10 relaxation of a slab, 5 runs (96 to 236 atoms): 86 to 1,769 s each on 16 vCPUs (AMD EPYC, Intel Xeon).", "r²SCAN+rVV10 levels of a slab (236 atoms): 489 s on 16 vCPUs (Intel Xeon)."]}